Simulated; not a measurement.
{"property": "hyperfine couplings of a paramagnetic defect, as ESR and ENDOR would see them", "host": "β-Ga₂O₃", "formula": "Ga2O3", "defect": "Ca on a site of Ga next to Cl on a site of O", "symbol": "Ca_Ga–Cl_O", "charge": 2, "spin_S": "1", "lies_on": "site 1 of Ga's 2 kinds (4 O at a mean 1.84 Å in the crystal) and site 1 of O's 3 kinds (3 Ga at a mean 1.91 Å in the crystal)", "method": "Every coupling is calculated by DFT, and not measured, in the plane-wave PAW program VASP 6.6.1 (a patched build), with the tensors as in Szász, Hornos, Marsman and Gali (Phys. Rev. B 88, 075202). Each is under its method's name: the screened hybrid HSE06; DD-PBE0, an unscreened hybrid with a share of 1/ε∞ = 0.265 of exact exchange (with ε∞ from r²SCAN in our DFT code); the meta-GGA r²SCAN; or the GGA PBEsol. With less exact exchange a trapped carrier tends to spread further. The cell has 170 sites, on r²SCAN's lattice from our DFT code, with the Γ point alone, a cutoff of 405 eV and the PAW files Ca_sv_GW, Cl_GW, Ga_d_GW and O. The starting structure and the spin came from an earlier search over sites, shapes and spins, in r²SCAN and HSE06 in our DFT code. HSE06 relaxed it at that spin, aiming at forces under 0.05 eV/Å. Each method was then made self-consistent at that one structure and spin, from HSE06's orbitals. The contact term includes VASP's perturbative term for the core's polarisation at O, which VASP finds with a GGA's potential in every method. It leaves out the frozen core's polarisation at Ca, Cl and Ga. No zero-field splitting is given, since this method can't give one for spins on heavier atoms or on separate anions. The calculation is scalar-relativistic, with no spin–orbit coupling, and so has no g shift and no orbital term. It has no vibrations either. Nuclear spins, moments and abundances are from EasySpin's table, after Stone (IAEA INDC(NDS)-0658 and 0650).", "lab_check": "For nuclei other than transition-metal guests' own, the method passed its check against 73 measured couplings of 45 centres: HSE06's median error in a coupling's size was 7%, with 65 within 30%. DD-PBE0's was 7%, r²SCAN's 10% and PBEsol's 19%. HSE06's median error in 16 measured quadrupole couplings' sizes was 8%, and 58 of 71 centres had the point group of their source's model. Signs weren't checked, and many of the measured values were read from abstracts or from others' tables. Another 8 measured centres have no finished calculation.", "known_error": "In tests in HSE06 on a few centres, the largest coupling of the atom with the most spin changed by up to 7% in a cell twice as large (5 centres, in SiC, AlN, Si₃N₄ and HfO₂), by up to 3% with a higher cutoff and finer grids (9 centres), and by under 1% when relaxed further (10). In the first two of those tests, weaker couplings changed by up to 11% and 6%. All of those were at the Γ point. For five more centres in smaller cells of InGaZnO₄, In₂O₃ and ZnO, three of them at a mean-value point, the higher cutoff and finer grids changed none by over 4%. In narrower gaps the spin reaches further, and the errors are larger: for Se⁺ in Si, in PBEsol, 512 sites on a mesh changed the nearest Si's coupling by about 20%, and a weaker one by over a factor of two. Each PAW file was tested on a few small radicals or free ions, against all-electron X2C in PySCF in the same functional, with the coupling's operator by our own code. Each isotope below has VASP's error in a for the worst test with s-like spin, and for the worst with pure p or d spin, whose a comes from polarisation alone, where there was such a test. Those errors are percentages of the all-electron HSE06 value, and a positive one lies on the side away from zero. With p or d spin, much of r²SCAN's and PBEsol's difference from HSE06 in a is this error in the core's treatment, so b and the atoms' spins compare the functionals more fairly. The field gradients weren't tested in that way. Quadrupole couplings of B, Zn, Ga, Ge and In may be somewhat off. Searching 61 defects again, with three times the random moves, found a lower state at 7 of their 183 stable charges (4%).", "definitions": "Couplings are for H = S·A·I, with the state's whole spin S, and include the sign of the isotope's magnetic moment. The isotropic part a is the contact term. The axial part b is half of the dipolar principal value of largest size, so an axial tensor has a + 2b along its axis and a − b across it. At g = 2, 28.0 MHz splits a line by 1 mT. Vzz is the electric field gradient's principal value of largest size, and η is |Vxx − Vyy|/|Vzz|. In the methods other than HSE06, b and Vzz are from the principal values whose axes lie nearest to HSE06's. An atom's spin is the net spin, in electrons, of all the space that is nearer to it than to any other atom, so a vacancy's is shared among its neighbours. The parts by angular momentum are those within its PAW sphere, which misses much of a diffuse orbital and can take in some of a neighbour's. Places are in Å from the defect's middle. They and the axes are in the Cartesian frame of the primitive cell below. A small v is a vacancy.", "notes": ["Another state, with S = 0, was relaxed too, and in HSE06 lies 0.18 eV above this one."], "structure_in_HSE06": {"in_words": "One Ca lies 0.99 Å from a 4-fold site of Ga, with 6 O at 2.11 to 2.58 Å and 1 Cl at 2.60 Å. One Cl lies 0.35 Å from a 3-fold site of O, with 2 Ga at 2.36 Å, 1 Ca at 2.60 Å and 5 O at 2.91 to 2.96 Å. Those two atoms are 2.60 Å apart.", "atoms_as_element_x_y_z_spin": ["Ca 0.57 0.09 1.17 0.01", "Cl -0.57 -0.09 -1.17 0.01", "O -1.44 -0.09 1.80 0.00", "O 1.43 1.90 0.37 0.44", "O 1.23 -1.92 0.63 0.83", "Ga -0.01 1.57 -2.75 0.00", "Ga 0.02 -1.74 -2.75 0.00", "O 0.55 1.36 3.23 0.00", "O 2.80 -0.08 2.33 0.00", "O 0.56 -1.54 3.16 0.08", "O 3.28 2.97 -0.26 0.55"]}, "spin_on_all_atoms_by_element": {"HSE06": {"Ca": 0.01, "Cl": 0.01, "Ga": -0.04, "O": 2.02}, "DD-PBE0": {"Ca": 0.01, "Cl": 0.01, "Ga": -0.04, "O": 2.03}, "r²SCAN": {"Ca": 0.01, "Cl": 0.01, "Ga": -0.04, "O": 2.03}, "PBEsol": {"Ca": 0.01, "Cl": 0.01, "Ga": -0.03, "O": 2.0}}, "isotopes": {"⁴³Ca": {"I": "7/2", "γ/2π_MHz/T": -2.869, "Q_barn": -0.0408, "natural_abundance_percent": 0.135, "tests_on_radicals": {"with s-like spin": {"all_electron_a_in_HSE06_MHz": -299, "VASP's_error_percent": {"HSE06": 2, "r²SCAN": 3, "PBEsol": 3}}, "VASP's_error_in_b_in_HSE06_percent": -3}}, "³⁵Cl": {"I": "3/2", "γ/2π_MHz/T": 4.177, "Q_barn": -0.0817, "natural_abundance_percent": 75.78, "tests_on_radicals": {"with s-like spin": {"all_electron_a_in_HSE06_MHz": 75.1, "VASP's_error_percent": {"HSE06": 2, "r²SCAN": -10, "PBEsol": 9}}, "with pure p spin": {"all_electron_a_in_HSE06_MHz": -17.0, "VASP's_error_percent": {"HSE06": -28, "r²SCAN": 82, "PBEsol": -97}}, "VASP's_error_in_b_in_HSE06_percent": 0}}, "¹⁷O": {"I": "5/2", "γ/2π_MHz/T": -5.774, "Q_barn": -0.0256, "natural_abundance_percent": 0.038, "tests_on_radicals": {"with s-like spin": {"all_electron_a_in_HSE06_MHz": -275, "VASP's_error_percent": {"HSE06": 3, "r²SCAN": 15, "PBEsol": 6}}, "with pure p spin": {"all_electron_a_in_HSE06_MHz": -58.8, "VASP's_error_percent": {"HSE06": 5, "r²SCAN": 69, "PBEsol": 19}}, "VASP's_error_in_b_in_HSE06_percent": 2}}, "⁶⁹Ga": {"I": "3/2", "γ/2π_MHz/T": 10.248, "Q_barn": 0.171, "natural_abundance_percent": 60.108, "tests_on_radicals": {"with s-like spin": {"all_electron_a_in_HSE06_MHz": 1783, "VASP's_error_percent": {"HSE06": -1, "r²SCAN": -3, "PBEsol": 0}}, "with pure p spin": {"all_electron_a_in_HSE06_MHz": -310, "VASP's_error_percent": {"HSE06": 22, "r²SCAN": 31, "PBEsol": 5}}, "VASP's_error_in_b_in_HSE06_percent": -2}}}, "about_the_shells": "No symmetry was imposed on the runs. The approximate point group has those of the crystal's operations that keep the nearby atoms within 0.07 Å (0.2 Å in a flexible network, if its bonds match), and the main spins and their couplings within 15%, in HSE06 or on a mesh if one was run. Spins and tensors are averaged over it, since the supercell and its k-point often have less symmetry than the defect. Where they split like nuclei by more than that, the group found is too low. A shell is the nuclei of one element that lie about as far from the defect's middle and whose principal values match within about 5% of the largest, by symmetry or by chance. Its values are their mean, and its place, neighbours and axis are those of one of them. Only the defect's own atoms, those with the most spin and the most strongly coupled are given, and none that lies nearly as close to the defect's image in the next cell. The values are for one frozen structure, whose spin can be gathered on fewer atoms than ESR finds. A real centre that hops or tunnels between like distortions shows their average, and one on another of the host's sites may differ.", "approximate_point_group": "C1", "shells": [{"nucleus": "⁴³Ca", "count": 1, "role": "the defect's own", "place_Å": "0.57 0.09 1.17", "from_the_nearest_atom_with_the_most_spin_Å": 2.18, "neighbours": "6 O at 2.11 to 2.58 Å and 1 Cl at 2.60 Å", "spin_on_each_atom": {"HSE06": 0.01, "DD-PBE0": 0.01, "r²SCAN": 0.011, "PBEsol": 0.014}, "spin_in_its_sphere_in_HSE06": {"s": 0.002, "p": 0.004, "d": 0.005}, "isotropic_a_MHz": {"HSE06": -4.18, "DD-PBE0": -4.22, "r²SCAN": -3.99, "PBEsol": -2.57}, "axial_b_MHz": {"HSE06": -1.54, "DD-PBE0": -1.53, "r²SCAN": -1.62, "PBEsol": -1.78}, "principal_values_in_HSE06_MHz": [-7.25, -2.71, -2.57], "axis_of_b_in_HSE06": "0.27 0.91 -0.31", "quadrupole_coupling_eQVzz/h_MHz": {"HSE06": -3.7, "DD-PBE0": -3.71, "r²SCAN": -3.7, "PBEsol": -3.87}, "η_in_HSE06": 0.59}, {"nucleus": "³⁵Cl", "count": 1, "role": "the defect's own", "place_Å": "-0.57 -0.09 -1.17", "from_the_nearest_atom_with_the_most_spin_Å": 3.13, "neighbours": "2 Ga at 2.36 Å and 1 Ca at 2.60 Å", "spin_on_each_atom": {"HSE06": 0.008, "DD-PBE0": 0.007, "r²SCAN": 0.009, "PBEsol": 0.01}, "spin_in_its_sphere_in_HSE06": {"p": 0.007}, "isotropic_a_MHz": {"HSE06": 0.16, "DD-PBE0": 0.17, "r²SCAN": 0.09, "PBEsol": -0.1}, "axial_b_MHz": {"HSE06": 0.76, "DD-PBE0": 0.74, "r²SCAN": 0.75, "PBEsol": 0.73}, "principal_values_in_HSE06_MHz": [1.68, -0.93, -0.28], "axis_of_b_in_HSE06": "0.72 -0.40 0.56", "quadrupole_coupling_eQVzz/h_MHz": {"HSE06": 14.6, "DD-PBE0": 14.5, "r²SCAN": 14.3, "PBEsol": 15.2}, "η_in_HSE06": 0.18}, {"nucleus": "¹⁷O", "count": 1, "role": "the one with the most spin in HSE06", "place_Å": "1.23 -1.92 0.63", "neighbours": "2 Ga at 1.89 to 2.00 Å and 1 Ca at 2.18 Å", "spin_on_each_atom": {"HSE06": 0.826, "DD-PBE0": 0.838, "r²SCAN": 0.716, "PBEsol": 0.564}, "spin_in_its_sphere_in_HSE06": {"s": 0.013, "p": 0.669}, "isotropic_a_MHz": {"HSE06": -26.6, "DD-PBE0": -27.2, "r²SCAN": -46.3, "PBEsol": -12.6}, "core's_part_of_a_in_HSE06_MHz": 53.2, "axial_b_MHz": {"HSE06": -62.6, "DD-PBE0": -63.5, "r²SCAN": -55.0, "PBEsol": -42.0}, "principal_values_in_HSE06_MHz": [-152, 36.6, 35.4], "axis_of_b_in_HSE06": "-0.16 -0.13 0.98", "quadrupole_coupling_eQVzz/h_MHz": {"HSE06": -13.2, "DD-PBE0": -13.5, "r²SCAN": -10.9, "PBEsol": -7.15}, "η_in_HSE06": 0.62}, {"nucleus": "¹⁷O", "count": 1, "place_Å": "3.28 2.97 -0.26", "from_the_nearest_atom_with_the_most_spin_Å": 5.38, "neighbours": "3 Ga at 1.89 to 2.04 Å", "spin_on_each_atom": {"HSE06": 0.55, "DD-PBE0": 0.553, "r²SCAN": 0.518, "PBEsol": 0.474}, "spin_in_its_sphere_in_HSE06": {"s": 0.011, "p": 0.468}, "isotropic_a_MHz": {"HSE06": -26.9, "DD-PBE0": -27.1, "r²SCAN": -39.5, "PBEsol": -15.9}, "core's_part_of_a_in_HSE06_MHz": 38.5, "axial_b_MHz": {"HSE06": -44.4, "DD-PBE0": -44.8, "r²SCAN": -41.9, "PBEsol": -37.2}, "principal_values_in_HSE06_MHz": [-116, 17.7, 17.4], "axis_of_b_in_HSE06": "0.91 0.36 -0.19", "quadrupole_coupling_eQVzz/h_MHz": {"HSE06": -6.2, "DD-PBE0": -6.3, "r²SCAN": -5.34, "PBEsol": -4.09}, "η_in_HSE06": 0.54}, {"nucleus": "¹⁷O", "count": 1, "place_Å": "1.43 1.90 0.37", "from_the_nearest_atom_with_the_most_spin_Å": 3.83, "neighbours": "2 Ga at 1.85 to 1.90 Å and 1 Ca at 2.15 Å", "spin_on_each_atom": {"HSE06": 0.436, "DD-PBE0": 0.436, "r²SCAN": 0.434, "PBEsol": 0.414}, "spin_in_its_sphere_in_HSE06": {"s": 0.013, "p": 0.373}, "isotropic_a_MHz": {"HSE06": -41.5, "DD-PBE0": -41.9, "r²SCAN": -49.8, "PBEsol": -30.6}, "core's_part_of_a_in_HSE06_MHz": 30.0, "axial_b_MHz": {"HSE06": -35.6, "DD-PBE0": -35.6, "r²SCAN": -35.2, "PBEsol": -32.1}, "principal_values_in_HSE06_MHz": [-113, -6.08, -5.75], "axis_of_b_in_HSE06": "0.70 0.58 -0.41", "quadrupole_coupling_eQVzz/h_MHz": {"HSE06": 7.96, "DD-PBE0": 7.95, "r²SCAN": 7.72, "PBEsol": 7.35}, "η_in_HSE06": 0.78}, {"nucleus": "⁶⁹Ga", "count": 1, "place_Å": "3.16 1.43 1.01", "from_the_nearest_atom_with_the_most_spin_Å": 3.89, "neighbours": "6 O at 1.88 to 2.07 Å", "spin_on_each_atom": {"HSE06": -0.011, "DD-PBE0": -0.011, "r²SCAN": -0.01, "PBEsol": -0.007}, "spin_in_its_sphere_in_HSE06": {"s": -0.006, "p": -0.009}, "isotropic_a_MHz": {"HSE06": -50.4, "DD-PBE0": -51.5, "r²SCAN": -43.4, "PBEsol": -35.4}, "axial_b_MHz": {"HSE06": -1.08, "DD-PBE0": -1.15, "r²SCAN": -0.77, "PBEsol": -0.31}, "principal_values_in_HSE06_MHz": [-52.5, -49.8, -48.8], "axis_of_b_in_HSE06": "0.35 -0.62 0.71", "quadrupole_coupling_eQVzz/h_MHz": {"HSE06": -28.1, "DD-PBE0": -28.3, "r²SCAN": -27.0, "PBEsol": -26.5}, "η_in_HSE06": 0.77}, {"nucleus": "⁶⁹Ga", "count": 1, "place_Å": "-0.02 -3.29 0.27", "from_the_nearest_atom_with_the_most_spin_Å": 1.89, "neighbours": "4 O at 1.81 to 1.89 Å", "spin_on_each_atom": {"HSE06": -0.005, "DD-PBE0": -0.005, "r²SCAN": -0.005, "PBEsol": -0.002}, "spin_in_its_sphere_in_HSE06": {"s": -0.004, "p": -0.01, "d": 0.005}, "isotropic_a_MHz": {"HSE06": -30.9, "DD-PBE0": -30.8, "r²SCAN": -30.8, "PBEsol": -25.3}, "axial_b_MHz": {"HSE06": -0.62, "DD-PBE0": -0.63, "r²SCAN": -0.72, "PBEsol": -0.81}, "principal_values_in_HSE06_MHz": [-32.2, -30.8, -29.8], "quadrupole_coupling_eQVzz/h_MHz": {"HSE06": 35.0, "DD-PBE0": 35.4, "r²SCAN": 31.2, "PBEsol": 27.5}, "η_in_HSE06": 0.68}, {"nucleus": "⁶⁹Ga", "count": 1, "place_Å": "3.19 -1.71 0.91", "from_the_nearest_atom_with_the_most_spin_Å": 2.0, "neighbours": "6 O at 1.90 to 2.20 Å", "spin_on_each_atom": {"HSE06": -0.007, "DD-PBE0": -0.007, "r²SCAN": -0.007, "PBEsol": -0.005}, "spin_in_its_sphere_in_HSE06": {"s": -0.003, "p": -0.007, "d": -0.001}, "isotropic_a_MHz": {"HSE06": -25.5, "DD-PBE0": -25.2, "r²SCAN": -26.2, "PBEsol": -25.0}, "axial_b_MHz": {"HSE06": -0.34, "DD-PBE0": -0.34, "r²SCAN": -0.4, "PBEsol": -0.34}, "principal_values_in_HSE06_MHz": [-26.2, -25.2, -25.1], "axis_of_b_in_HSE06": "0.81 0.21 -0.54", "quadrupole_coupling_eQVzz/h_MHz": {"HSE06": 18.6, "DD-PBE0": 18.7, "r²SCAN": 18.3, "PBEsol": 18.7}, "η_in_HSE06": 0.22}], "agreement_between_methods": {"about": "Each is against HSE06. The overlap is 1 − Σ|s − s′|/Σ(|s| + |s′|) over all atoms, and is 1 where their spins are the same. The counts and the mean are over the shells above that have a principal value of 5 MHz or more in HSE06, and the mean is of the changes' sizes, in the principal value whose axis lies nearest to that of HSE06's largest. DD-PBE0 has nearly HSE06's share of exact exchange in this host, so their agreement is little test.", "DD-PBE0": {"overlap_of_the_atoms'_spins": 0.99, "shells_with_the_same_sign_of_a": "7 of 7", "same_strongest_shell": true, "mean_change_in_the_largest_principal_value_percent": 1}, "r²SCAN": {"overlap_of_the_atoms'_spins": 0.93, "shells_with_the_same_sign_of_a": "7 of 7", "same_strongest_shell": true, "mean_change_in_the_largest_principal_value_percent": 5}, "PBEsol": {"overlap_of_the_atoms'_spins": 0.83, "shells_with_the_same_sign_of_a": "7 of 7", "same_strongest_shell": true, "mean_change_in_the_largest_principal_value_percent": 20}}, "host_crystal": {"space_group": "C2/m", "primitive_cell_Å": ["0.0000 3.0398 0.0000", "-1.3888 0.0000 5.6410", "6.1283 -1.5199 0.0022"], "supercell_matrix": [[-2, -2, -1], [-4, 1, 0], [1, -1, -2]], "nearest_image_Å": 12.6}, "run_times": ["a rough start in PBEsol or PBEsol+U, an HSE06 relaxation, and the couplings in HSE06 and then in the three other methods, in VASP (170 atoms): 7,310 s on 32 vCPUs (AMD EPYC).", "a rough start in PBEsol or PBEsol+U and an HSE06 relaxation of the other state, in VASP (170 atoms): 3,766 s on 32 vCPUs (Intel Xeon)."]}